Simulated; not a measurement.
{"property": "XPS core-level shifts at a defect", "host": "wurtzite GaN", "formula": "GaN", "space_group": "P6_3mc", "defect": "P on a site of N next to a vacancy of N", "symbol": "P_N–v_N(+1)", "charge": 1, "series": ["Core-level shifts of P in wurtzite GaN", "Core-level shifts of the host's atoms around a guest on a site of N next to a vacancy of N in wurtzite GaN"], "method": "Every value is calculated by DFT, and not measured, in the plane-wave PAW program VASP 6.6.1. The cell has 156 sites, on a lattice from r²SCAN in our DFT code, with one mean-value k-point, a cutoff of 410 eV, a finer grid for the density than usual and the PAW files Ga_d_GW, N and P_GW. The start is the lowest state of this charge in an earlier search of many sites, shapes and spins, in r²SCAN and HSE06. Its relaxation is in the meta-GGA r²SCAN, as a closed shell. That state's bonds, charges and core levels are used to choose at most three atoms, within 5.5 Å of the defect. On that structure, r²SCAN, the screened hybrid HSE06 and the GGA PBEsol give each one's binding energy as the difference of two total energies (ΔSCF), without and with a whole core hole. Its electron leaves the cell, the valence electrons relax, and the atoms and the other core electrons are held. The hole has no spin, and there is no spin–orbit coupling. Such an energy holds a constant of the PAW file, so only its shift is given, from a reference in the same supercell. Our own code aligns each cell with the perfect one by its far atoms' core levels, and takes out the potential of a charged defect's images, as Kumagai and Oba's point charges (Phys. Rev. B 89, 195205) in the crystal's calculated static permittivity. Bader charges are from critic2, with the smooth valence density summed in the whole density's basins, so they can differ from all-electron ones. The warm-ups start from neutral atoms' density, which in a charged cell draws a harmless warning from VASP's mixer (BRMIX).", "definitions": "A positive shift is to a higher binding energy. It's that between two peaks of one sample, with one Fermi level, in the limit of few defects. A defect that moves the Fermi level also moves all the peaks together, which isn't counted. A charged defect's own potential is counted, with no screening by free carriers or by a nearby defect of the other sign. The initial-state part is from the Kohn–Sham core level in the ground state, and the screening part is the rest, which is negative where the electrons screen the hole better than at the reference. The final state is the one that an SCF with a closed shell reached, and there are no satellites, widths or intensities. Few atoms lie beside a dilute defect, so a shift doesn't show that its peak could be seen. A small v is a vacancy.", "lab_check": "This method missed its lab check, whose mark was a mean miss of 25%. On 36 shifts of a host's atom with one or two known bonds changed, r²SCAN's mean miss was 0.63 eV, or 56% of the measured shifts' mean size (59% in HSE06 and 52% in PBEsol). Of the 34 that were measured at 0.3 eV or more, it gave 33 the right sign and 1 almost no shift, but it gave the smaller shift of Si–H in silicon the wrong sign. All are lines of O, C, Si, Ge or As, so no metal's line was checked, and none was measured at a lone defect in a bulk crystal. They are of the same bond at a surface, at an interface or in a film, where its strain, screening and charge differ. Our shift was too large in 13 of the 14 where our defect was charged (mostly O–H), and too small in 15 of the 22 where it was neutral. On 6 shifts between two forms of a guest, mostly in heavily doped or implanted samples, r²SCAN's mean miss was 2.55 eV (89%), with every sign right. Most of that miss is from two shifts in SiO₂ between forms of opposite charge, which it made about 2.5 times too large.", "known_error": "In our tests in r²SCAN, a cell about twice as large moved 35 shifts at 16 charged defects by a mean 0.02 eV (1.5% of their mean size) and at most 0.08, and 12 shifts at 6 neutral ones by a mean 0.04 eV (6%) and at most 0.15, at a deep defect in silicon. A cutoff of 600 eV with harder PAW files for the light elements moved 20 shifts by a mean 0.01 eV (0.7%). Like atoms' core levels in the perfect cells differ by up to 0.04 eV, and mostly by under 0.01, so a shift of under 0.1 eV means little. Searching 61 defects again, with three times the random moves, found a lower state at 7 of their 183 stable charges (4%).", "notes": ["In our tests on a few gas molecules, the frozen core of this PAW file for P made P 2p shifts about 8% larger than all-electron ΔSCF's in PySCF."], "lines": [{"line": "P 2p", "atom": "P1", "which": "the defect's own P", "neighbours_in_r²SCAN": "4 Ga at 2.21 to 2.23 Å", "Bader_charge_in_r²SCAN_e": -1.02, "against": "the line of P_Ga(+2) in the same crystal", "shift_eV": {"r²SCAN": -5.71, "HSE06": -5.85, "PBEsol": -5.3}, "agreement_between_methods": "The three methods agree on the sign. They span 0.55 eV, or 10% of their mean size.", "parts_in_r²SCAN_eV": {"initial_state": -5.17, "screening": -0.54}, "alignment_and_images_included_in_r²SCAN_eV": -0.32, "reference_sites_in_r²SCAN": [{"neighbours": "4 N at 1.69 to 1.70 Å", "Bader_charge_e": 3.33}]}, {"line": "Ga 2p", "atom": "Ga2", "which": "the Ga whose bonds the defect changes most, or one of several such, which is on or near a site of its own, 1.7 Å from the nearest part of the defect", "neighbours_in_r²SCAN": "2 N at 1.95 to 1.96 Å and 1 P at 2.22 Å", "Bader_charge_in_r²SCAN_e": 0.92, "against": "the line of Ga in the perfect crystal", "shift_eV": {"r²SCAN": 0.35, "HSE06": 0.39, "PBEsol": 0.36}, "agreement_between_methods": "The three methods agree on the sign. They span 0.04 eV, or 11% of their mean size.", "parts_in_r²SCAN_eV": {"initial_state": 0.92, "screening": -0.57}, "alignment_and_images_included_in_r²SCAN_eV": 0.35, "reference_sites_in_r²SCAN": [{"neighbours": "4 N at 1.95 Å", "Bader_charge_e": 1.61}]}, {"line": "N 1s", "atom": "N10", "which": "of the N at and around the defect, the one with the largest initial-state shift, which is on or near a site of its own, 3.2 Å from the nearest part of the defect", "neighbours_in_r²SCAN": "4 Ga at 1.91 to 1.99 Å", "Bader_charge_in_r²SCAN_e": -1.6, "against": "the line of N in the perfect crystal", "shift_eV": {"r²SCAN": 0.59, "HSE06": 0.61, "PBEsol": 0.56}, "agreement_between_methods": "The three methods agree on the sign. They span 0.05 eV, or 9% of their mean size.", "parts_in_r²SCAN_eV": {"initial_state": 0.69, "screening": -0.1}, "alignment_and_images_included_in_r²SCAN_eV": 0.33, "reference_sites_in_r²SCAN": [{"neighbours": "4 Ga at 1.95 Å", "Bader_charge_e": -1.61}]}], "structure_in_r²SCAN": {"shape": "One P lies on a 4-fold site of N, with 4 Ga at 2.21 to 2.23 Å. A 4-fold site of N is empty, 3.06 Å from the P.", "largest_force_eV_per_Å": 0.02, "triplet_above_the_closed_shell_at_this_structure_and_k_point_eV": 2.41, "nearest_and_most_shifted_atoms": {"columns": "atom, x, y and z (Å from the defect's middle), Bader charge (e), and initial-state shift (eV; Ga 2p, N 1s and P 2p) from its own site in the perfect crystal, or for one of the defect's own atoms from its reference", "rows": ["P1 -1.532 0.006 -0.005 -1.02 -5.17", "Ga2 0.320 0.997 0.712 +0.92 +0.92", "Ga3 3.080 0.925 0.653 +1.18 +0.83", "Ga4 1.520 -1.957 0.698 +1.40 +1.14", "Ga5 1.524 0.018 -2.122 +1.42 +1.15", "Ga6 -1.661 -2.068 0.734 +1.44 +0.42", "Ga7 -1.663 -0.011 -2.214 +1.46 +0.42", "Ga8 -3.385 1.017 0.724 +1.45 +0.39", "N9 4.669 0.003 0.009 -1.60 +0.48", "N10 1.520 -1.836 -2.566 -1.60 +0.69", "N11 3.115 -2.751 0.003 -1.59 +0.58", "N12 0.016 2.793 0.006 -1.59 +0.36", "N13 3.130 0.924 -2.586 -1.60 +0.60", "N14 1.529 -1.841 2.610 -1.59 +0.62", "N15 3.131 0.911 2.606 -1.60 +0.39", "N16 0.005 0.926 2.644 -1.59 +0.37"]}, "references": {"P_Ga(+2)": "One P lies on a 4-fold site of Ga, with 4 N at 1.69 to 1.70 Å."}, "primitive_cell_Å": ["3.1839 0.0000 0.0000", "-1.5920 2.7574 0.0000", "0.0000 0.0000 5.1846"], "supercell_matrix": [[3, -1, 1], [-2, -3, 2], [1, -2, -2]], "nearest_image_Å": 12.6}, "run_times": ["r²SCAN relaxation in VASP, with core levels and a triplet's single point, 2 runs (155 to 156 atoms): 953 to 1,838 s each on 16 vCPUs (AMD EPYC).", "r²SCAN relaxation of the perfect cell in VASP, with core levels (156 atoms): 701 s on 16 vCPUs (AMD EPYC).", "r²SCAN single point in VASP, and its Bader charges in critic2, 3 runs (155 to 156 atoms): 604 to 612 s each on 16 vCPUs (AMD EPYC, Intel Xeon).", "r²SCAN single points without a core hole and with each, in VASP, from a semilocal warm-up, 4 runs (155 to 156 atoms): 570 to 1,550 s each on 16 vCPUs (AMD EPYC).", "HSE06 single point without a core hole, in VASP, from a semilocal warm-up, 3 runs (155 to 156 atoms): 2,186 to 3,015 s each on 16 vCPUs (AMD EPYC, Intel Xeon).", "HSE06 single point with a core hole, in VASP, from a semilocal warm-up, 6 runs (155 to 156 atoms): 1,786 to 3,648 s each on 16 vCPUs (AMD EPYC, Intel Xeon).", "PBEsol single points without a core hole and with each, in VASP, from a semilocal warm-up, 4 runs (155 to 156 atoms): 486 to 1,208 s each on 16 vCPUs (AMD EPYC).", "PBEsol single point without a core hole, in VASP, from a semilocal warm-up (156 atoms): 181 s on 16 vCPUs (Intel Xeon)."]}